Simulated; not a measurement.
{"defect": "a vacancy of Al", "place": "6.0 Å into the Al₀.₅Ga₀.₅N from interface 2, the N face, (000-1), of GaN against Al₀.₅Ga₀.₅N", "stack": "Al₀.₅Ga₀.₅N on GaN(0001)", "series": ["the Al vacancy in a stack of Al₀.₅Ga₀.₅N on GaN(0001), by its depth at interface 2, the N face, (000-1), of GaN against Al₀.₅Ga₀.₅N"], "model": "The clean cell has 320 atoms and is 12.7 × 11.0 Å in the plane. It repeats 13 Å of GaN and 13 Å of Al₀.₅Ga₀.₅N, with no vacuum. The cell is a coherent (0001) superlattice of 13 Å of GaN and 13 Å of Al₀.₅Ga₀.₅N, with GaN's r²SCAN lattice constant in the plane (a = 3.184 Å). The Al₀.₅Ga₀.₅N is stretched by 1.3%. An alloy is ordered, so that each site's four neighbours have their sublattice's mean composition, and its band edges differ somewhat from a random one's. The stack has no carriers to screen its interfaces' polarisation charges, so each layer has a field, and there is no electron gas. It was built from the ideal lattices, and r²SCAN relaxed its atoms and its period.", "method": "Plane-wave PAW DFT in our DFT code, with waves that fade out about a cutoff of 510 eV and end at 561, the one k-point (¼, ¼, ¼) and 0.01 eV of Gaussian smearing. The meta-GGA r²SCAN and the screened hybrid HSE06 each relaxed all the atoms, at a fixed lattice. The learned potential PET-MAD, which knows no charge, relaxed 86 starts near this site and proposed 32 forms. Rough neutral single points, and then the relaxed states' orbitals, suggested which charges could be stable with the Fermi level between about -0.5 and 3.7 eV on HSE06's scale below. No charge past ±4 was tried, nor past ±2 in a cell that differs from the clean one only by an O atom or an added H. r²SCAN relaxed the likeliest forms, and some that were built by rule, with the charge +4, +3, +2, +1, 0, −1, −2 or −3. In each charge that it held, it also relaxed any new form among the lowest two that another learned potential found from those forms and 32 or more distortions. That search had two rounds, whose starts and forms are counted together, repeats included. The second had more and other distortions, and handed up to twice as many forms to r²SCAN. HSE06 relaxed the lowest of them and further starts, with the charge +4, +3, +2, +1, 0, −1, −2 or −3. Each charge's lowest state was then solved again, in every functional, with a free spin and a search for lower electronic states. A charge counts only if it stays at the defect. Its periodic images are removed by this study's own solution of Komsa and Pasquarello's model, with a Gaussian charge and a fitted dipole between layers of calculated permittivity, lined up at the far atoms. As a check, HSE06 relaxed each state again in a cell of twice the area, without that search. A layer's band edges are calculated apart, in the same functional on a k-mesh, and lined up by the potential at its inner atoms. They are the bulk material's, and lack a thin layer's confinement, though a monolayer's are those of the lone sheet. A crystal's have r²SCAN's shift from spin–orbit coupling, which nothing else has, and a glass's lie in the tails of its bands. No energy has vibrations or temperature.", "known_errors": "Against 10 measured levels of dangling bonds at Si and SiC under SiO₂, HSE06 was 0.58 eV off on average (28% of the gap). That failed our check, as it did no better between like cases than predicting no change. On Si its +1/0 levels were on average 0.31 eV too low (28%), and its 0/−1 levels 0.13 eV too high (12%). On SiC those of a C adatom over a second-layer C, which may not be the measured centre, were 2.01 eV too high (62%). Against 46 measured levels of main-group defects in bulk crystals, placed in the middle of such stacks' channels, HSE06 gave a value for 43, and was 0.13 eV off on average (7% of the gap). That missed our marks, but beat predicting no change between like cases. Against 24 measured levels of transition metals placed likewise, HSE06 was 0.18 eV off on average (13% of the gap). That passed our check. Against 7 measured valence offsets of heterojunctions, HSE06 was 0.12 eV off on average (23% of their size). That missed our marks, but beat predicting no change between like cases. HSE06's isotropic hyperfine couplings were a median of 22% from 9 measured ones. That missed our marks, but beat predicting no change between like cases. A 4×4 k-mesh moved r²SCAN's formation energies of seven defects by up to 0.03 eV (about 1%) in a stack on Si that is 12 Å wide, and a Si vacancy's by 0.18 eV (about 5%) in one of 11 Å. The search for forms had one round unless the method says two, and it can miss a lower one, above all in a glass. After one round, a harder search put some charge over 0.1 eV lower in r²SCAN in 18 of 70 random defects, by 0.55 eV on average (19% of those formation energies) and up to 1.3. After two, a third round did so in 8 of 50 others, by 0.47 eV on average (23% of those formation energies) and up to 1.0. A state with fewer than two unpaired electrons had our DFT code's light search for lower electronic states, and its standard one lowered none of 180 such states. In 139 defects, VASP's r²SCAN levels on the same structures differed by 0.02 eV on average (0.8% of the first layer's HSE06 gap).", "notes": ["In HSE06's charge +4, +3 and +2 a neighbouring N has moved into the vacant site and left its own, which makes another defect. So a level between such a charge and another joins two different defects.", "In HSE06 these atoms have left their sites in the clean stack, by up to 3.0 Å: in charge +2, N231. The energies and levels of such a charge include that rearrangement.", "A cell of twice the area moves HSE06's energy of charge +4 by +0.19 eV and +3 by +0.19 eV, so the values aren't converged to better than that.", "HSE06's charge +1 has opposed spins, and is a broken-symmetry state.", "At a level outside the gap of GaN, one of the two charges would in time give its carrier to those bands. It stays at the defect here, since this thin cell's gap is wider or its own atoms hold it."], "conventions": "Edges, levels and orbitals count from each functional's own valence edge of GaN, where that layer comes nearest to the defect. A formation energy has the Fermi level there, and exchanges atoms with fcc Al. A solid element has its r²SCAN structure, a dense k-mesh, and no spin unless it's Cr, Mn, Fe, Co or Ni. A hybrid's energy for a metal is a doubtful zero, as the program often warned there of an unstable state, and its search lowered Co and Ni by 0.1 to 0.3 eV an atom. Atoms keep their numbers in the clean stack. The near atoms' places count from the defect's centre, with z across the layers. Each is at its periodic image nearest that, so a bond may cross the cell's edge. An IAO charge is an atom's charge in our DFT code's intrinsic atomic orbitals. A distortion includes any shift of whole layers against each other, which so small a cell can exaggerate.", "the_site_in_the_clean_stack_in_HSE06": {"atoms": [{"atom": "Al243", "bonds_angstrom": ["N 1.893", "N 1.902", "N 1.910", "N 1.910"], "bond_angles_degrees": [107.8, 107.8, 108.6, 109.8, 109.8, 112.9], "iao_charge": 1.08}], "distances_between_its_neighbours_angstrom": [3.07, 3.07, 3.08, 3.12, 3.12, 3.18]}, "band_edges_eV": {"HSE06": {"GaN": {"valence": 0.0, "conduction": 3.21}, "Al₀.₅Ga₀.₅N": {"valence": -0.47, "conduction": 3.68}}, "HISS": {"GaN": {"valence": 0.0, "conduction": 4.06}, "Al₀.₅Ga₀.₅N": {"valence": -0.52, "conduction": 4.54}}, "TASK": {"GaN": {"valence": 0.0, "conduction": 3.11}, "Al₀.₅Ga₀.₅N": {"valence": -0.49, "conduction": 3.68}}, "r²SCAN": {"GaN": {"valence": 0.0, "conduction": 2.36}, "Al₀.₅Ga₀.₅N": {"valence": -0.46, "conduction": 2.9}}, "G₀W₀ from HSE06, in the bulk crystal, on HSE06's scale, with no like correction to the defect's levels": {"known_error": "G₀W₀'s edges aren't shown to be better than the hybrids'. It has no vertex terms or vibrations, its gap of Si is 1.41 eV, or 26% over the 1.12 measured at room temperature, and a start from r²SCAN made seven crystals' gaps 6 to 15% narrower.", "GaN": {"valence": -0.8, "conduction": 3.11}, "Al₀.₅Ga₀.₅N": {"valence": -1.33, "conduction": 3.66}}}, "lowest held charges as the Fermi level rises through the gap of GaN": {"HSE06": ["+3", "0", "−1", "−2", "−3"], "HISS": ["+4", "+3", "+1", "0", "−1", "−2", "−3"], "TASK": ["0", "−1", "−2", "−3"], "r²SCAN": ["0", "−1", "−2", "−3"]}, "charge_transition_levels": [{"charges": "+4/+3", "eV": {"HSE06": -0.15, "HISS": 0.27, "TASK": -0.72, "r²SCAN": -0.65}, "against GaN": {"under the valence edge": ["HSE06", "TASK", "r²SCAN"], "in the gap": ["HISS"]}, "in_HSE06": {"both_charges_can_be_the_lowest": true, "mass_weighted_distortion_angstrom_root_u": 1.9, "from the edges of GaN, eV": {"over_valence": -0.15, "under_conduction": 3.36}, "from the edges of Al₀.₅Ga₀.₅N, eV": {"over_valence": 0.32, "under_conduction": 3.83}, "at the fixed atoms of charge +4": {"vertical_level_eV": 0.59, "relaxation_energy_eV": 0.74}, "eV in a cell of twice the area": -0.15}}, {"charges": "+3/+2", "eV": {"HSE06": 0.89, "HISS": 1.21, "TASK": 0.35, "r²SCAN": 0.29}, "against GaN": {"in the gap": ["HSE06", "HISS", "TASK", "r²SCAN"]}, "in_HSE06": {"both_charges_can_be_the_lowest": false, "mass_weighted_distortion_angstrom_root_u": 4.1, "note": "The two charges differ in their bonds, so the distortion and any relaxation energy include that rebonding, which may have a barrier.", "from the edges of GaN, eV": {"over_valence": 0.89, "under_conduction": 2.32}, "from the edges of Al₀.₅Ga₀.₅N, eV": {"over_valence": 1.36, "under_conduction": 2.79}, "at the fixed atoms of charge +3": {"vertical_level_eV": 1.98, "relaxation_energy_eV": 1.08}, "at the fixed atoms of charge +2": {"vertical_level_eV": -0.27, "relaxation_energy_eV": 1.16}, "eV in a cell of twice the area": 0.85}}, {"charges": "+3/0", "eV": {"HSE06": 0.68, "HISS": 0.92, "TASK": -0.06, "r²SCAN": -0.08}, "against GaN": {"in the gap": ["HSE06", "HISS"], "under the valence edge": ["TASK", "r²SCAN"]}, "in_HSE06": {"both_charges_can_be_the_lowest": true, "mass_weighted_distortion_angstrom_root_u": 11.5, "note": "The two charges differ in their bonds, so the distortion and any relaxation energy include that rebonding, which may have a barrier.", "from the edges of GaN, eV": {"over_valence": 0.68, "under_conduction": 2.53}, "from the edges of Al₀.₅Ga₀.₅N, eV": {"over_valence": 1.14, "under_conduction": 3.0}, "eV in a cell of twice the area": 0.61}}, {"charges": "+2/+1", "eV": {"HSE06": 0.63, "HISS": 0.35, "TASK": -0.37, "r²SCAN": -0.35}, "against GaN": {"in the gap": ["HSE06", "HISS"], "under the valence edge": ["TASK", "r²SCAN"]}, "in_HSE06": {"both_charges_can_be_the_lowest": false, "mass_weighted_distortion_angstrom_root_u": 10.8, "note": "The two charges differ in their bonds, so the distortion and any relaxation energy include that rebonding, which may have a barrier.", "from the edges of GaN, eV": {"over_valence": 0.63, "under_conduction": 2.58}, "from the edges of Al₀.₅Ga₀.₅N, eV": {"over_valence": 1.1, "under_conduction": 3.05}, "at the fixed atoms of charge +2": {"vertical_level_eV": 2.61, "relaxation_energy_eV": 1.98}, "eV in a cell of twice the area": 0.48}}, {"charges": "+1/0", "eV": {"HSE06": 0.51, "HISS": 1.22, "TASK": -0.18, "r²SCAN": -0.16}, "against GaN": {"in the gap": ["HSE06", "HISS"], "under the valence edge": ["TASK", "r²SCAN"]}, "in_HSE06": {"both_charges_can_be_the_lowest": false, "mass_weighted_distortion_angstrom_root_u": 1.4, "from the edges of GaN, eV": {"over_valence": 0.51, "under_conduction": 2.7}, "from the edges of Al₀.₅Ga₀.₅N, eV": {"over_valence": 0.97, "under_conduction": 3.17}, "at the fixed atoms of charge +1": {"vertical_level_eV": 0.88, "relaxation_energy_eV": 0.37}, "at the fixed atoms of charge 0": {"vertical_level_eV": 0.14, "relaxation_energy_eV": 0.37}, "eV in a cell of twice the area": 0.51}}, {"charges": "0/−1", "eV": {"HSE06": 1.2, "HISS": 1.47, "TASK": 0.66, "r²SCAN": 0.74}, "against GaN": {"in the gap": ["HSE06", "HISS", "TASK", "r²SCAN"]}, "in_HSE06": {"both_charges_can_be_the_lowest": true, "mass_weighted_distortion_angstrom_root_u": 1.9, "from the edges of GaN, eV": {"over_valence": 1.2, "under_conduction": 2.01}, "from the edges of Al₀.₅Ga₀.₅N, eV": {"over_valence": 1.67, "under_conduction": 2.48}, "at the fixed atoms of charge 0": {"vertical_level_eV": 1.85, "relaxation_energy_eV": 0.65}, "at the fixed atoms of charge −1": {"vertical_level_eV": 0.64, "relaxation_energy_eV": 0.56}, "eV in a cell of twice the area": 1.19}}, {"charges": "−1/−2", "eV": {"HSE06": 1.63, "HISS": 2.03, "TASK": 1.13, "r²SCAN": 1.19}, "against GaN": {"in the gap": ["HSE06", "HISS", "TASK", "r²SCAN"]}, "in_HSE06": {"both_charges_can_be_the_lowest": true, "mass_weighted_distortion_angstrom_root_u": 1.5, "from the edges of GaN, eV": {"over_valence": 1.63, "under_conduction": 1.58}, "from the edges of Al₀.₅Ga₀.₅N, eV": {"over_valence": 2.1, "under_conduction": 2.05}, "at the fixed atoms of charge −1": {"vertical_level_eV": 2.23, "relaxation_energy_eV": 0.6}, "at the fixed atoms of charge −2": {"vertical_level_eV": 1.06, "relaxation_energy_eV": 0.57}, "eV in a cell of twice the area": 1.68}}, {"charges": "−2/−3", "eV": {"HSE06": 1.9, "HISS": 2.37, "TASK": 1.41, "r²SCAN": 1.43}, "against GaN": {"in the gap": ["HSE06", "HISS", "TASK", "r²SCAN"]}, "in_HSE06": {"both_charges_can_be_the_lowest": true, "mass_weighted_distortion_angstrom_root_u": 2.3, "note": "The two charges differ in their bonds, so the distortion and any relaxation energy include that rebonding, which may have a barrier.", "from the edges of GaN, eV": {"over_valence": 1.9, "under_conduction": 1.31}, "from the edges of Al₀.₅Ga₀.₅N, eV": {"over_valence": 2.37, "under_conduction": 1.78}, "at the fixed atoms of charge −2": {"vertical_level_eV": 2.73, "relaxation_energy_eV": 0.83}, "at the fixed atoms of charge −3": {"vertical_level_eV": 1.3, "relaxation_energy_eV": 0.6}, "eV in a cell of twice the area": 1.94}}], "U = E(q+1) + E(q−1) − 2E(q), in eV, by q": {"+3": {"HSE06": 1.04, "HISS": 0.93, "TASK": 1.08, "r²SCAN": 0.94}, "+2": {"HSE06": -0.26, "HISS": -0.86, "TASK": -0.73, "r²SCAN": -0.64}, "+1": {"HSE06": -0.13, "HISS": 0.87, "TASK": 0.19, "r²SCAN": 0.19}, "0": {"HSE06": 0.69, "HISS": 0.25, "TASK": 0.84, "r²SCAN": 0.9}, "−1": {"HSE06": 0.43, "HISS": 0.57, "TASK": 0.47, "r²SCAN": 0.45}, "−2": {"HSE06": 0.27, "HISS": 0.34, "TASK": 0.28, "r²SCAN": 0.24}}, "charge_states": [{"charge": "+4", "formation_energy_eV": {"HSE06": 7.8, "HISS": 7.0, "r²SCAN": 10.22}, "in_HSE06": {"net_spin_moment_mu_B": 1, "atoms": [{"atom": "N259", "bonds_angstrom": {"N231": 1.262, "Ga287": 2.04, "Al279": 2.092}, "bond_angles_degrees": [109.5, 116.9, 119.3], "iao_charge": -0.39, "iao_charge_in_the_clean_stack": -0.97}, {"atom": "N231", "bonds_angstrom": {"N259": 1.262, "N239": 1.392}, "bond_angles_degrees": [120.4], "iao_charge": 0.08, "iao_charge_in_the_clean_stack": -0.96}, {"atom": "N239", "bonds_angstrom": {"N231": 1.392, "Al246": 2.009, "Ga252": 2.088, "Ga223": 2.122}, "bond_angles_degrees": [100.2, 100.7, 103.1, 109.2, 117.8, 124.0], "iao_charge": -0.56, "iao_charge_in_the_clean_stack": -0.96}, {"atom": "N235", "bonds_angstrom": {"Al247": 1.88, "Ga256": 1.938, "Ga219": 1.954}, "bond_angles_degrees": [112.8, 114.2, 121.0], "iao_charge": -0.63, "iao_charge_in_the_clean_stack": -0.96}, {"atom": "Al215", "bonds_angstrom": {"N195": 1.846, "N203": 1.848, "N206": 1.852, "N167": 2.19}, "bond_angles_degrees": [91.6, 95.6, 95.6, 118.4, 118.6, 121.4], "iao_charge": 1.12, "iao_charge_in_the_clean_stack": 1.08}, {"atom": "Ga251", "bonds_angstrom": {"N227": 1.867, "N240": 1.875, "N267": 1.882}, "bond_angles_degrees": [115.8, 116.0, 122.4], "iao_charge": 0.91, "iao_charge_in_the_clean_stack": 0.84}, {"atom": "Ga254", "bonds_angstrom": {"N226": 1.869, "N233": 1.877, "N270": 1.881}, "bond_angles_degrees": [115.0, 115.6, 122.2], "iao_charge": 0.9, "iao_charge_in_the_clean_stack": 0.84}, {"atom": "Ga283", "bonds_angstrom": {"N299": 1.872, "N272": 1.882, "N263": 1.887}, "bond_angles_degrees": [115.5, 115.9, 121.2], "iao_charge": 0.9, "iao_charge_in_the_clean_stack": 0.84}], "distances_across_the_defect_angstrom": {"N259–N231": 1.26, "N231–N239": 1.39, "N259–N239": 2.3, "N231–N235": 2.94, "N259–N235": 3.37, "N239–N235": 3.42}, "new_bonds_angstrom": {"N167–Al215": 2.19, "N231–N239": 1.39, "N231–N259": 1.26}, "broken_bonds_angstrom": {"Al215–N231": 3.93, "N231–Ga251": 3.82, "N231–Ga254": 3.06, "N259–Ga283": 2.9}, "largest_move_of_a_host_atom_angstrom": {"within 5 Å": 1.96, "beyond": 0.2}, "hirshfeld_spins": {"N235": 0.75}, "hyperfine_couplings_MHz": [{"atom": "Ga256", "isotope": "Ga-69", "isotropic": -108.0, "principal_values": [-109.7, -108.4, -105.8]}, {"atom": "N235", "isotope": "N-14", "isotropic": 30.4, "principal_values": [-8.8, -8.2, 108.3]}, {"atom": "Ga219", "isotope": "Ga-69", "isotropic": -99.1, "principal_values": [-105.1, -100.6, -91.7]}, {"atom": "Al247", "isotope": "Al-27", "isotropic": -31.1, "principal_values": [-32.6, -32.0, -28.7]}], "localised_orbitals": [{"eV": 0.44, "spin": "down", "filling": 0.0, "share_on_the_near_atoms": 0.84, "largest_shares": {"N235": 0.67}}, {"eV": 1.31, "spin": "up", "filling": 0.0, "share_on_the_near_atoms": 0.82, "largest_shares": {"N231": 0.32, "N259": 0.22, "N239": 0.08, "Ga283": 0.06}}, {"eV": 1.34, "spin": "down", "filling": 0.0, "share_on_the_near_atoms": 0.81, "largest_shares": {"N231": 0.3, "N259": 0.21, "N239": 0.07, "Ga283": 0.07}}], "included_correction_for_periodic_images_eV": 1.4, "near_atoms_angstrom": {"N231": [0.21, -0.64, 0.19], "N259": [0.14, -0.46, 1.44], "N239": [1.43, -0.93, -0.41], "N235": [-0.03, 2.15, -0.68], "Ga223": [1.52, -0.91, -2.53], "Al279": [-1.61, -0.98, 2.45], "N195": [-0.03, 0.02, -3.2], "Ga219": [-0.02, 1.87, -2.61], "Ga252": [3.22, 0.05, 0.06], "Ga287": [1.76, -1.02, 2.55], "Ga256": [1.67, 2.81, -0.01], "Al247": [-1.66, 2.81, -0.01], "Al246": [1.61, -2.88, 0.04], "Ga283": [0.02, 2.18, 2.63], "Ga254": [-1.57, -3.13, 0.08], "Ga251": [-3.51, 0.2, 0.07], "N267": [-3.11, 0.02, 1.9], "N263": [-1.62, 2.74, 1.87], "N270": [-1.55, -2.79, 1.93], "N227": [-3.16, 1.88, -0.67], "N226": [0.05, -3.68, -0.66], "Al215": [-1.62, -0.91, -3.28], "N272": [1.66, 2.79, 1.95], "N206": [-1.57, -2.75, -3.11], "N203": [-3.2, 0.03, -3.12], "N299": [-0.01, 1.82, 4.47], "N233": [-3.23, -3.69, -0.6], "N240": [-4.84, -0.94, -0.6], "N167": [-1.58, -0.89, -5.47]}}, "change of HSE06's formation energy in a cell of twice the area, eV": 0.19, "higher_forms_without_the_electronic_search": {"r²SCAN": [{"eV_higher": 0.25, "net_spin_moment_mu_B": 1, "new_bonds_angstrom": {"Al215–N259": 2.04, "N231–N239": 1.27, "N231–N259": 1.4, "N239–Al279": 1.98, "N239–Ga287": 2.16, "Ga251–N259": 2.08, "Ga254–N259": 2.09}, "broken_bonds_angstrom": {"Al215–N231": 3.02, "Ga223–N239": 4.87, "N231–Ga251": 3.06, "N231–Ga254": 2.69, "N239–Al246": 3.53, "N239–Ga252": 4.05, "N259–Al279": 3.05, "N259–Ga283": 4.56, "N259–Ga287": 4.23}}]}}, {"charge": "+3", "formation_energy_eV": {"HSE06": 7.65, "HISS": 7.27, "r²SCAN": 9.57}, "in_HSE06": {"net_spin_moment_mu_B": 0, "atoms": [{"atom": "N259", "bonds_angstrom": {"N231": 1.26, "Ga287": 2.026, "Al279": 2.06}, "bond_angles_degrees": [111.0, 116.7, 118.7], "iao_charge": -0.39, "iao_charge_in_the_clean_stack": -0.97}, {"atom": "N231", "bonds_angstrom": {"N259": 1.26, "N239": 1.397}, "bond_angles_degrees": [120.2], "iao_charge": 0.1, "iao_charge_in_the_clean_stack": -0.96}, {"atom": "N239", "bonds_angstrom": {"N231": 1.397, "Al246": 1.995, "Ga252": 2.084, "Ga223": 2.117}, "bond_angles_degrees": [99.1, 100.2, 103.7, 110.1, 117.5, 124.7], "iao_charge": -0.56, "iao_charge_in_the_clean_stack": -0.96}, {"atom": "N235", "bonds_angstrom": {"Al247": 1.8, "Ga256": 1.864, "Ga219": 1.872}, "bond_angles_degrees": [109.2, 111.0, 118.2], "iao_charge": -1.0, "iao_charge_in_the_clean_stack": -0.96}, {"atom": "Al215", "bonds_angstrom": {"N195": 1.835, "N203": 1.849, "N206": 1.853, "N167": 2.247}, "bond_angles_degrees": [90.7, 94.4, 94.5, 118.8, 119.2, 121.1], "iao_charge": 1.12, "iao_charge_in_the_clean_stack": 1.08}, {"atom": "Ga251", "bonds_angstrom": {"N227": 1.862, "N240": 1.882, "N267": 1.886}, "bond_angles_degrees": [115.0, 116.3, 122.4], "iao_charge": 0.92, "iao_charge_in_the_clean_stack": 0.84}, {"atom": "Ga254", "bonds_angstrom": {"N226": 1.866, "N233": 1.88, "N270": 1.884}, "bond_angles_degrees": [114.3, 115.8, 122.4], "iao_charge": 0.9, "iao_charge_in_the_clean_stack": 0.84}, {"atom": "Ga283", "bonds_angstrom": {"N272": 1.877, "N263": 1.884, "N299": 1.891}, "bond_angles_degrees": [114.4, 114.6, 122.3], "iao_charge": 0.91, "iao_charge_in_the_clean_stack": 0.84}], "distances_across_the_defect_angstrom": {"N259–N231": 1.26, "N231–N239": 1.4, "N259–N239": 2.3, "N231–N235": 2.85, "N259–N235": 3.27, "N239–N235": 3.32}, "new_bonds_angstrom": {"N167–Al215": 2.25, "N231–N239": 1.4, "N231–N259": 1.26}, "broken_bonds_angstrom": {"Al215–N231": 3.9, "N231–Ga251": 3.81, "N231–Ga254": 3.01, "N259–Ga283": 2.9}, "largest_move_of_a_host_atom_angstrom": {"within 5 Å": 1.95, "beyond": 0.18}, "localised_orbitals": [{"eV": -0.65, "spin": "both", "filling": 1.0, "share_on_the_near_atoms": 0.75, "largest_shares": {"N235": 0.6}}, {"eV": 1.75, "spin": "both", "filling": 0.0, "share_on_the_near_atoms": 0.81, "largest_shares": {"N231": 0.31, "N259": 0.21, "Ga283": 0.07, "N239": 0.07}}, {"eV": 2.25, "spin": "both", "filling": 0.0, "share_on_the_near_atoms": 0.6, "largest_shares": {"Ga251": 0.23, "Ga254": 0.15, "N231": 0.08, "N267": 0.05}}], "included_correction_for_periodic_images_eV": 0.74, "near_atoms_angstrom": {"N231": [0.2, -0.7, 0.21], "N259": [0.13, -0.5, 1.45], "N239": [1.43, -0.95, -0.4], "N235": [-0.04, 2.02, -0.62], "Ga223": [1.5, -0.9, -2.51], "Al279": [-1.6, -0.99, 2.44], "Ga219": [-0.02, 1.88, -2.48], "Ga256": [1.58, 2.77, -0.05], "Al247": [-1.57, 2.78, -0.04], "N195": [-0.03, 0.03, -3.2], "Ga252": [3.2, 0.06, 0.05], "Ga287": [1.76, -1.02, 2.54], "Al246": [1.61, -2.88, 0.04], "Ga283": [0.02, 2.17, 2.59], "Ga254": [-1.57, -3.13, 0.08], "Ga251": [-3.49, 0.21, 0.07], "N267": [-3.11, 0.01, 1.9], "N263": [-1.62, 2.75, 1.88], "Al215": [-1.61, -0.9, -3.24], "N270": [-1.55, -2.8, 1.94], "N227": [-3.16, 1.89, -0.67], "N226": [0.05, -3.69, -0.65], "N272": [1.67, 2.79, 1.95], "N206": [-1.57, -2.75, -3.11], "N203": [-3.2, 0.04, -3.12], "N299": [-0.01, 1.82, 4.45], "N233": [-3.23, -3.68, -0.6], "N240": [-4.83, -0.93, -0.6], "N167": [-1.58, -0.89, -5.49]}}, "change of HSE06's formation energy in a cell of twice the area, eV": 0.19, "higher_forms_without_the_electronic_search": {"HSE06": [{"eV_higher": 0.04, "net_spin_moment_mu_B": 0, "new_bonds_angstrom": {"N167–Al215": 2.25, "N231–N259": 1.26, "N231–Al279": 2.06, "N231–Ga283": 2.02, "N235–N259": 1.4}, "broken_bonds_angstrom": {"Al215–N231": 5.02, "N231–Ga251": 3.4, "N231–Ga254": 3.93, "N259–Al279": 2.88, "N259–Ga283": 2.83, "N259–Ga287": 3.74}}], "r²SCAN": [{"eV_higher": 0.04, "net_spin_moment_mu_B": 0, "new_bonds_angstrom": {"N167–Al215": 2.27, "N231–N235": 1.42, "N231–N259": 1.28}, "broken_bonds_angstrom": {"Al215–N231": 3.89, "N231–Ga251": 3.02, "N231–Ga254": 3.75, "N259–Ga287": 2.84}}, {"eV_higher": 0.19, "net_spin_moment_mu_B": 0, "new_bonds_angstrom": {"N231–N239": 1.42, "N239–N259": 1.28}, "broken_bonds_angstrom": {"Ga223–N239": 3.69, "N239–Al246": 3.09, "N239–Ga252": 3.82, "N259–Ga283": 2.84}}, {"eV_higher": 0.24, "net_spin_moment_mu_B": 0, "new_bonds_angstrom": {"N231–N235": 1.42, "N235–N259": 1.28}, "broken_bonds_angstrom": {"Ga219–N235": 3.69, "N235–Al247": 3.11, "N235–Ga256": 3.78, "N259–Ga287": 2.82}}, {"eV_higher": 0.31, "net_spin_moment_mu_B": 0, "new_bonds_angstrom": {"N167–Al215": 2.24, "N231–N235": 1.59, "N231–N239": 1.58, "N231–N259": 1.55}, "broken_bonds_angstrom": {"Al215–N231": 3.88, "N231–Ga251": 3.61, "N231–Ga254": 3.6}}, {"eV_higher": 0.46, "net_spin_moment_mu_B": 0, "new_bonds_angstrom": {"N231–N239": 1.57, "N235–N239": 1.6, "N239–N259": 1.55}, "broken_bonds_angstrom": {"Ga223–N239": 3.68, "N239–Al246": 3.68, "N239–Ga252": 3.67}}]}}, {"charge": "+2", "formation_energy_eV": {"HSE06": 8.54, "HISS": 8.48, "r²SCAN": 9.86}, "in_HSE06": {"net_spin_moment_mu_B": 1, "atoms": [{"atom": "N259", "bonds_angstrom": {"N239": 1.421, "Ga287": 1.986, "Al279": 1.987, "Ga283": 2.192}, "bond_angles_degrees": [100.1, 103.2, 107.8, 108.9, 109.3, 126.5], "iao_charge": -0.56, "iao_charge_in_the_clean_stack": -0.97}, {"atom": "N231", "bonds_angstrom": {"N239": 1.449, "Al246": 1.958, "Ga252": 2.05, "Ga223": 2.11}, "bond_angles_degrees": [99.2, 100.8, 102.7, 110.3, 117.5, 124.7], "iao_charge": -0.57, "iao_charge_in_the_clean_stack": -0.96}, {"atom": "N239", "bonds_angstrom": {"N259": 1.421, "N231": 1.449}, "bond_angles_degrees": [118.8], "iao_charge": -0.05, "iao_charge_in_the_clean_stack": -0.96}, {"atom": "N235", "bonds_angstrom": {"Al247": 1.8, "Ga219": 1.861, "Ga256": 1.865}, "bond_angles_degrees": [110.2, 111.8, 119.1], "iao_charge": -0.99, "iao_charge_in_the_clean_stack": -0.96}, {"atom": "Al215", "bonds_angstrom": {"N195": 1.832, "N203": 1.847, "N206": 1.851, "N167": 2.293}, "bond_angles_degrees": [89.9, 93.5, 93.5, 119.0, 119.3, 121.1], "iao_charge": 1.12, "iao_charge_in_the_clean_stack": 1.08}, {"atom": "Ga223", "bonds_angstrom": {"N195": 1.923, "N198": 1.966, "N204": 1.975, "N231": 2.11}, "bond_angles_degrees": [107.7, 109.1, 109.4, 109.7, 109.8, 111.0], "iao_charge": 0.87, "iao_charge_in_the_clean_stack": 0.84}, {"atom": "Ga251", "bonds_angstrom": {"N227": 1.867, "N267": 1.882, "N240": 1.889}, "bond_angles_degrees": [114.9, 117.4, 121.2], "iao_charge": 0.91, "iao_charge_in_the_clean_stack": 0.84}, {"atom": "Ga254", "bonds_angstrom": {"N226": 1.867, "N270": 1.88, "N233": 1.901}, "bond_angles_degrees": [113.4, 116.4, 120.1], "iao_charge": 0.88, "iao_charge_in_the_clean_stack": 0.84}], "distances_across_the_defect_angstrom": {"N259–N239": 1.42, "N231–N239": 1.45, "N259–N231": 2.47, "N239–N235": 2.85, "N259–N235": 3.23, "N231–N235": 3.33}, "new_bonds_angstrom": {"N167–Al215": 2.29, "Ga223–N231": 2.11, "N231–N239": 1.45, "N231–Al246": 1.96, "N231–Ga252": 2.05, "N239–N259": 1.42}, "broken_bonds_angstrom": {"Al215–N231": 4.16, "Ga223–N239": 3.06, "N231–Ga251": 5.04, "N231–Ga254": 3.67, "N239–Al246": 2.64, "N239–Ga252": 3.11}, "largest_move_of_a_host_atom_angstrom": {"within 5 Å": 2.97, "beyond": 0.17}, "hirshfeld_spins": {"N239": 0.58, "N231": 0.1, "N259": 0.09}, "hyperfine_couplings_MHz": [{"atom": "Ga283", "isotope": "Ga-69", "isotropic": 194.1, "principal_values": [179.1, 179.4, 223.8]}, {"atom": "N239", "isotope": "N-14", "isotropic": 53.4, "principal_values": [15.3, 15.5, 129.6]}, {"atom": "Al246", "isotope": "Al-27", "isotropic": 49.8, "principal_values": [46.2, 46.7, 56.6]}, {"atom": "N231", "isotope": "N-14", "isotropic": 0.4, "principal_values": [-4.7, -3.9, 9.7]}], "localised_orbitals": [{"eV": -0.42, "spin": "up", "filling": 1.0, "share_on_the_near_atoms": 0.75, "largest_shares": {"N235": 0.39, "N239": 0.1, "N259": 0.1}}, {"eV": -0.25, "spin": "down", "filling": 1.0, "share_on_the_near_atoms": 0.78, "largest_shares": {"N235": 0.62}}, {"eV": -0.06, "spin": "up", "filling": 1.0, "share_on_the_near_atoms": 0.82, "largest_shares": {"N239": 0.28, "N235": 0.24, "N259": 0.1, "N231": 0.08}}, {"eV": 2.43, "spin": "down", "filling": 0.0, "share_on_the_near_atoms": 0.61, "largest_shares": {"Ga254": 0.2, "Ga251": 0.17, "N239": 0.13, "N233": 0.05}}, {"eV": 2.45, "spin": "up", "filling": 0.0, "share_on_the_near_atoms": 0.57, "largest_shares": {"Ga251": 0.22, "Ga254": 0.19, "N239": 0.06, "Al215": 0.05}}, {"eV": 2.73, "spin": "down", "filling": 0.0, "share_on_the_near_atoms": 0.81, "largest_shares": {"N239": 0.41, "N231": 0.07, "N259": 0.07, "Ga251": 0.06}}], "included_correction_for_periodic_images_eV": 0.31, "near_atoms_angstrom": {"N239": [0.13, -0.63, 0.27], "N259": [0.11, -0.23, 1.64], "N231": [1.41, -0.92, -0.35], "N235": [-0.03, 2.07, -0.62], "Ga223": [1.49, -0.88, -2.46], "Ga283": [0.04, 1.83, 2.4], "Al279": [-1.54, -0.96, 2.46], "Ga219": [-0.02, 1.89, -2.48], "Ga252": [3.16, 0.07, 0.06], "N195": [-0.03, 0.04, -3.19], "Al247": [-1.57, 2.79, -0.03], "Ga256": [1.59, 2.78, -0.04], "Ga287": [1.7, -1.0, 2.55], "Al246": [1.59, -2.82, 0.06], "Ga254": [-1.54, -3.05, 0.1], "Ga251": [-3.48, 0.22, 0.08], "N267": [-3.11, 0.0, 1.92], "Al215": [-1.61, -0.89, -3.21], "N226": [0.05, -3.68, -0.65], "N270": [-1.54, -2.79, 1.96], "N227": [-3.16, 1.89, -0.67], "N204": [3.15, 0.02, -3.04], "N198": [1.54, -2.73, -3.13], "N206": [-1.57, -2.74, -3.11], "N203": [-3.2, 0.04, -3.12], "N233": [-3.21, -3.65, -0.58], "N240": [-4.83, -0.92, -0.59], "N167": [-1.58, -0.88, -5.51]}}, "change of HSE06's formation energy in a cell of twice the area, eV": 0.15, "higher_forms_without_the_electronic_search": {"r²SCAN": [{"eV_higher": 0.19, "net_spin_moment_mu_B": 1, "new_bonds_angstrom": {"N231–N239": 1.47, "N239–N259": 1.44}, "broken_bonds_angstrom": {"Ga223–N239": 3.67, "N239–Al246": 3.0, "N239–Ga252": 3.73}}]}}, {"charge": "+1", "formation_energy_eV": {"HSE06": 9.18, "HISS": 8.82, "r²SCAN": 9.51}, "in_HSE06": {"net_spin_moment_mu_B": 0, "atoms": [{"atom": "N259", "bonds_angstrom": {"Al279": 1.907, "Ga287": 1.95, "Ga283": 1.95}, "bond_angles_degrees": [114.8, 116.4, 116.4], "iao_charge": -0.64, "iao_charge_in_the_clean_stack": -0.97}, {"atom": "N231", "bonds_angstrom": {"Al215": 1.9, "Ga251": 1.939, "Ga254": 1.939}, "bond_angles_degrees": [115.5, 115.5, 116.5], "iao_charge": -0.62, "iao_charge_in_the_clean_stack": -0.96}, {"atom": "N239", "bonds_angstrom": {"Al246": 1.896, "Ga252": 1.943, "Ga223": 1.95}, "bond_angles_degrees": [112.8, 114.9, 120.1], "iao_charge": -0.62, "iao_charge_in_the_clean_stack": -0.96}, {"atom": "N235", "bonds_angstrom": {"Al247": 1.896, "Ga256": 1.944, "Ga219": 1.951}, "bond_angles_degrees": [112.7, 114.9, 120.3], "iao_charge": -0.62, "iao_charge_in_the_clean_stack": -0.96}], "distances_across_the_defect_angstrom": {"N259–N231": 3.54, "N259–N239": 3.54, "N259–N235": 3.54, "N231–N239": 3.64, "N231–N235": 3.64, "N239–N235": 3.73}, "largest_move_of_a_host_atom_angstrom": {"within 5 Å": 0.33, "beyond": 0.03}, "hirshfeld_spins": {"N231": 0.76, "N235": -0.76, "N239": -0.75, "N259": 0.73}, "localised_orbitals": [{"eV": 1.06, "spin": "down", "filling": 0.0, "share_on_the_near_atoms": 0.8, "largest_shares": {"N231": 0.37, "N259": 0.32}}, {"eV": 1.11, "spin": "up", "filling": 0.0, "share_on_the_near_atoms": 0.83, "largest_shares": {"N235": 0.36, "N239": 0.34}}, {"eV": 1.5, "spin": "up", "filling": 0.0, "share_on_the_near_atoms": 0.84, "largest_shares": {"N239": 0.38, "N235": 0.35}}], "included_correction_for_periodic_images_eV": 0.09, "near_atoms_angstrom": {"N259": [-0.03, -0.02, 2.15], "N231": [-1.81, -1.04, -0.73], "N239": [1.84, -1.09, -0.66], "N235": [-0.03, 2.14, -0.66], "N195": [-0.02, -0.01, -3.15], "Ga283": [0.0, 1.89, 2.55], "Ga287": [1.64, -0.95, 2.55], "Ga219": [0.0, 1.84, -2.59], "Ga223": [1.6, -0.93, -2.59], "Al279": [-1.64, -0.95, 2.56], "Al215": [-1.59, -0.92, -2.61], "Ga251": [-3.23, 0.04, 0.03], "Ga254": [-1.58, -2.82, 0.03], "Ga256": [1.67, 2.8, 0.02], "Ga252": [3.26, 0.04, 0.02], "Al247": [-1.66, 2.81, 0.02], "Al246": [1.61, -2.85, 0.02]}}, "change of HSE06's formation energy in a cell of twice the area, eV": -0.01, "higher_forms_without_the_electronic_search": {"HSE06": [{"eV_higher": 0.05, "net_spin_moment_mu_B": 4}], "r²SCAN": [{"eV_higher": 0.06, "net_spin_moment_mu_B": 4}, {"eV_higher": 0.87, "net_spin_moment_mu_B": 0, "new_bonds_angstrom": {"N231–N239": 1.42, "N231–N259": 1.34}, "broken_bonds_angstrom": {"Al215–N231": 3.46, "N231–Ga251": 3.4, "N231–Ga254": 3.04, "N259–Ga283": 2.38}}, {"eV_higher": 0.96, "net_spin_moment_mu_B": 0, "new_bonds_angstrom": {"Ga223–Ga252": 2.81, "N231–N239": 1.57, "N235–N239": 1.6, "N239–N259": 1.55}, "broken_bonds_angstrom": {"Ga223–N239": 3.28, "N239–Al246": 3.47, "N239–Ga252": 3.35}}, {"eV_higher": 1.19, "net_spin_moment_mu_B": 2, "new_bonds_angstrom": {"Ga223–Ga252": 2.81, "N231–N239": 1.44, "N239–N259": 1.42}, "broken_bonds_angstrom": {"Ga223–N239": 3.51, "N239–Al246": 3.54, "N239–Ga252": 3.61}}, {"eV_higher": 1.4, "net_spin_moment_mu_B": 0}]}}, {"charge": "0", "formation_energy_eV": {"HSE06": 9.68, "HISS": 10.04, "r²SCAN": 9.34}, "in_HSE06": {"net_spin_moment_mu_B": 3, "atoms": [{"atom": "N259", "bonds_angstrom": {"Al279": 1.879, "Ga287": 1.925, "Ga283": 1.926}, "bond_angles_degrees": [113.8, 115.7, 115.7], "iao_charge": -0.73, "iao_charge_in_the_clean_stack": -0.97}, {"atom": "N231", "bonds_angstrom": {"Al215": 1.873, "Ga251": 1.915, "Ga254": 1.917}, "bond_angles_degrees": [114.3, 114.3, 115.5], "iao_charge": -0.72, "iao_charge_in_the_clean_stack": -0.96}, {"atom": "N239", "bonds_angstrom": {"Al246": 1.876, "Ga252": 1.924, "Ga223": 1.925}, "bond_angles_degrees": [112.0, 114.2, 119.5], "iao_charge": -0.7, "iao_charge_in_the_clean_stack": -0.96}, {"atom": "N235", "bonds_angstrom": {"Al247": 1.876, "Ga256": 1.925, "Ga219": 1.926}, "bond_angles_degrees": [112.0, 114.2, 119.6], "iao_charge": -0.7, "iao_charge_in_the_clean_stack": -0.96}], "distances_across_the_defect_angstrom": {"N259–N231": 3.42, "N259–N239": 3.45, "N259–N235": 3.45, "N231–N239": 3.54, "N231–N235": 3.55, "N239–N235": 3.65}, "largest_move_of_a_host_atom_angstrom": {"within 5 Å": 0.28, "beyond": 0.02}, "hirshfeld_spins": {"N235": 0.62, "N239": 0.62, "N231": 0.58, "N259": 0.57}, "hyperfine_couplings_MHz": [{"atom": "N235", "isotope": "N-14", "isotropic": 11.5, "principal_values": [0.5, 0.6, 33.4]}, {"atom": "N239", "isotope": "N-14", "isotropic": 11.5, "principal_values": [0.5, 0.7, 33.3]}, {"atom": "N231", "isotope": "N-14", "isotropic": 12.0, "principal_values": [1.8, 1.9, 32.3]}, {"atom": "N259", "isotope": "N-14", "isotropic": 11.9, "principal_values": [1.8, 1.9, 32.0]}], "localised_orbitals": [{"eV": 0.31, "spin": "down", "filling": 1.0, "share_on_the_near_atoms": 0.77, "largest_shares": {"N231": 0.19, "N259": 0.18, "N239": 0.15, "N235": 0.15}}, {"eV": 1.61, "spin": "down", "filling": 0.0, "share_on_the_near_atoms": 0.84, "largest_shares": {"N231": 0.28, "N235": 0.23, "N239": 0.22}}, {"eV": 1.68, "spin": "down", "filling": 0.0, "share_on_the_near_atoms": 0.84, "largest_shares": {"N235": 0.26, "N239": 0.23, "N231": 0.21}}, {"eV": 1.76, "spin": "down", "filling": 0.0, "share_on_the_near_atoms": 0.82, "largest_shares": {"N259": 0.47, "N239": 0.13, "N235": 0.09}}], "included_correction_for_periodic_images_eV": 0.0, "near_atoms_angstrom": {"N259": [-0.03, -0.02, 2.09], "N231": [-1.75, -1.01, -0.69], "N235": [-0.03, 2.09, -0.64], "N239": [1.79, -1.07, -0.64], "Ga287": [1.61, -0.94, 2.52], "Ga283": [-0.01, 1.86, 2.52], "Ga219": [0.0, 1.83, -2.55], "Al215": [-1.58, -0.91, -2.55], "Ga223": [1.59, -0.92, -2.55], "Al279": [-1.61, -0.93, 2.53], "N195": [-0.02, -0.01, -3.17], "Ga251": [-3.19, 0.03, 0.02], "Ga254": [-1.57, -2.78, 0.02], "Ga256": [1.64, 2.78, 0.02], "Ga252": [3.23, 0.03, 0.02], "Al247": [-1.64, 2.78, 0.02], "Al246": [1.59, -2.82, 0.02]}}, "change of HSE06's formation energy in a cell of twice the area, eV": -0.01, "higher_forms_without_the_electronic_search": {"HSE06": [{"eV_higher": 0.07, "net_spin_moment_mu_B": 1}], "r²SCAN": [{"eV_higher": 0.14, "net_spin_moment_mu_B": 1}]}}, {"charge": "−1", "formation_energy_eV": {"HSE06": 10.88, "HISS": 11.51, "r²SCAN": 10.08}, "in_HSE06": {"net_spin_moment_mu_B": 2, "atoms": [{"atom": "N259", "bonds_angstrom": {"Al279": 1.884, "Ga287": 1.932, "Ga283": 1.932}, "bond_angles_degrees": [115.5, 117.4, 117.4], "iao_charge": -0.65, "iao_charge_in_the_clean_stack": -0.97}, {"atom": "N231", "bonds_angstrom": {"Al215": 1.887, "Ga251": 1.924, "Ga254": 1.927}, "bond_angles_degrees": [115.3, 115.4, 118.0], "iao_charge": -0.63, "iao_charge_in_the_clean_stack": -0.96}, {"atom": "N239", "bonds_angstrom": {"Al246": 1.809, "Ga252": 1.867, "Ga223": 1.87}, "bond_angles_degrees": [109.2, 112.5, 118.8], "iao_charge": -0.97, "iao_charge_in_the_clean_stack": -0.96}, {"atom": "N235", "bonds_angstrom": {"Al247": 1.807, "Ga256": 1.868, "Ga219": 1.87}, "bond_angles_degrees": [109.0, 112.6, 118.7], "iao_charge": -0.97, "iao_charge_in_the_clean_stack": -0.96}], "distances_across_the_defect_angstrom": {"N259–N235": 3.43, "N259–N239": 3.43, "N259–N231": 3.53, "N231–N235": 3.54, "N231–N239": 3.54, "N239–N235": 3.56}, "largest_move_of_a_host_atom_angstrom": {"within 5 Å": 0.3, "beyond": 0.03}, "hirshfeld_spins": {"N231": 0.73, "N259": 0.71}, "hyperfine_couplings_MHz": [{"atom": "N231", "isotope": "N-14", "isotropic": 17.2, "principal_values": [-1.9, -1.8, 55.3]}, {"atom": "N259", "isotope": "N-14", "isotropic": 17.2, "principal_values": [-1.5, -1.5, 54.5]}, {"atom": "N239", "isotope": "N-14", "isotropic": 4.0, "principal_values": [1.9, 2.2, 7.8]}, {"atom": "N235", "isotope": "N-14", "isotropic": 3.8, "principal_values": [1.9, 2.1, 7.4]}], "localised_orbitals": [{"eV": 0.29, "spin": "up", "filling": 1.0, "share_on_the_near_atoms": 0.75, "largest_shares": {"N239": 0.31, "N235": 0.31}}, {"eV": 0.31, "spin": "down", "filling": 1.0, "share_on_the_near_atoms": 0.76, "largest_shares": {"N235": 0.28, "N239": 0.27, "N259": 0.05, "N231": 0.04}}, {"eV": 0.61, "spin": "up", "filling": 1.0, "share_on_the_near_atoms": 0.78, "largest_shares": {"N235": 0.33, "N239": 0.33}}, {"eV": 0.9, "spin": "down", "filling": 1.0, "share_on_the_near_atoms": 0.8, "largest_shares": {"N239": 0.35, "N235": 0.34}}, {"eV": 2.04, "spin": "down", "filling": 0.0, "share_on_the_near_atoms": 0.82, "largest_shares": {"N231": 0.33, "N259": 0.28, "N239": 0.06, "N235": 0.06}}, {"eV": 2.37, "spin": "down", "filling": 0.0, "share_on_the_near_atoms": 0.82, "largest_shares": {"N259": 0.37, "N231": 0.35}}], "included_correction_for_periodic_images_eV": 0.11, "near_atoms_angstrom": {"N235": [-0.05, 2.03, -0.59], "N239": [1.74, -1.06, -0.59], "N259": [-0.03, -0.02, 2.16], "N231": [-1.8, -1.04, -0.71], "Ga219": [-0.01, 1.83, -2.45], "Ga223": [1.58, -0.92, -2.44], "Ga283": [0.0, 1.88, 2.49], "Ga287": [1.63, -0.95, 2.49], "Al215": [-1.57, -0.91, -2.58], "N195": [-0.02, -0.01, -3.16], "Al279": [-1.63, -0.94, 2.54], "Ga256": [1.58, 2.74, -0.01], "Ga252": [3.17, -0.01, -0.01], "Al247": [-1.58, 2.78, 0.0], "Ga251": [-3.2, 0.05, 0.02], "Al246": [1.62, -2.77, 0.0], "Ga254": [-1.56, -2.81, 0.02]}}, "change of HSE06's formation energy in a cell of twice the area, eV": -0.01, "higher_forms_without_the_electronic_search": {"r²SCAN": [{"eV_higher": 0.68, "net_spin_moment_mu_B": 0}]}}, {"charge": "−2", "formation_energy_eV": {"HSE06": 12.51, "HISS": 13.54, "r²SCAN": 11.27}, "in_HSE06": {"net_spin_moment_mu_B": 1, "atoms": [{"atom": "N259", "bonds_angstrom": {"Al279": 1.798, "Ga287": 1.858, "Ga283": 1.858}, "bond_angles_degrees": [115.3, 118.2, 118.2], "iao_charge": -0.99, "iao_charge_in_the_clean_stack": -0.97}, {"atom": "N231", "bonds_angstrom": {"Al215": 1.882, "Ga251": 1.922, "Ga254": 1.926}, "bond_angles_degrees": [116.2, 116.4, 117.4], "iao_charge": -0.62, "iao_charge_in_the_clean_stack": -0.96}, {"atom": "N239", "bonds_angstrom": {"Al246": 1.801, "Ga223": 1.851, "Ga252": 1.858}, "bond_angles_degrees": [110.8, 114.2, 118.9], "iao_charge": -0.98, "iao_charge_in_the_clean_stack": -0.96}, {"atom": "N235", "bonds_angstrom": {"Al247": 1.8, "Ga219": 1.851, "Ga256": 1.86}, "bond_angles_degrees": [110.6, 114.4, 118.8], "iao_charge": -0.98, "iao_charge_in_the_clean_stack": -0.96}], "distances_across_the_defect_angstrom": {"N259–N235": 3.51, "N259–N239": 3.52, "N259–N231": 3.56, "N231–N235": 3.58, "N231–N239": 3.58, "N239–N235": 3.63}, "largest_move_of_a_host_atom_angstrom": {"within 5 Å": 0.31, "beyond": 0.05}, "hirshfeld_spins": {"N231": 0.74}, "hyperfine_couplings_MHz": [{"atom": "N231", "isotope": "N-14", "isotropic": 34.9, "principal_values": [-3.9, -3.5, 112.0]}, {"atom": "Ga251", "isotope": "Ga-69", "isotropic": -104.7, "principal_values": [-106.3, -105.6, -102.2]}, {"atom": "Ga254", "isotope": "Ga-69", "isotropic": -100.9, "principal_values": [-102.7, -101.6, -98.3]}, {"atom": "Al215", "isotope": "Al-27", "isotropic": -29.1, "principal_values": [-30.8, -30.2, -26.2]}], "localised_orbitals": [{"eV": 1.12, "spin": "up", "filling": 1.0, "share_on_the_near_atoms": 0.79, "largest_shares": {"N235": 0.34, "N239": 0.34}}, {"eV": 1.19, "spin": "down", "filling": 1.0, "share_on_the_near_atoms": 0.8, "largest_shares": {"N235": 0.35, "N239": 0.33}}, {"eV": 1.2, "spin": "up", "filling": 1.0, "share_on_the_near_atoms": 0.75, "largest_shares": {"N259": 0.45, "N239": 0.12, "N235": 0.11}}, {"eV": 1.28, "spin": "down", "filling": 1.0, "share_on_the_near_atoms": 0.76, "largest_shares": {"N259": 0.45, "N239": 0.12, "N235": 0.1}}, {"eV": 2.54, "spin": "down", "filling": 0.0, "share_on_the_near_atoms": 0.84, "largest_shares": {"N231": 0.68}}], "included_correction_for_periodic_images_eV": 0.39, "near_atoms_angstrom": {"N235": [-0.04, 2.07, -0.62], "N239": [1.77, -1.07, -0.62], "N259": [-0.05, -0.03, 2.2], "N231": [-1.81, -1.05, -0.72], "Ga219": [0.0, 1.84, -2.45], "Ga223": [1.59, -0.92, -2.45], "Ga287": [1.56, -0.91, 2.48], "Ga283": [-0.01, 1.81, 2.48], "Al279": [-1.57, -0.91, 2.56], "Al215": [-1.56, -0.9, -2.58], "Ga256": [1.58, 2.74, 0.0], "Ga252": [3.17, -0.01, 0.0], "N195": [-0.02, -0.01, -3.17], "Ga251": [-3.19, 0.05, 0.05], "Al247": [-1.57, 2.78, 0.01], "Ga254": [-1.55, -2.8, 0.04], "Al246": [1.62, -2.76, 0.0]}}, "change of HSE06's formation energy in a cell of twice the area, eV": 0.04}, {"charge": "−3", "formation_energy_eV": {"HSE06": 14.41, "HISS": 15.91, "r²SCAN": 12.71}, "in_HSE06": {"net_spin_moment_mu_B": 0, "atoms": [{"atom": "N259", "bonds_angstrom": {"Al279": 1.816, "Ga287": 1.865, "Ga283": 1.866, "Al307": 2.254}, "bond_angles_degrees": [88.6, 89.3, 89.3, 118.7, 120.6, 120.7], "iao_charge": -1.0, "iao_charge_in_the_clean_stack": -0.97}, {"atom": "N231", "bonds_angstrom": {"Al215": 1.793, "Ga251": 1.842, "Ga254": 1.844}, "bond_angles_degrees": [114.6, 114.6, 116.1], "iao_charge": -0.99, "iao_charge_in_the_clean_stack": -0.96}, {"atom": "N239", "bonds_angstrom": {"Al246": 1.799, "Ga252": 1.85, "Ga223": 1.85}, "bond_angles_degrees": [111.0, 113.4, 120.2], "iao_charge": -0.99, "iao_charge_in_the_clean_stack": -0.96}, {"atom": "N235", "bonds_angstrom": {"Al247": 1.798, "Ga219": 1.851, "Ga256": 1.851}, "bond_angles_degrees": [111.1, 113.5, 120.0], "iao_charge": -0.99, "iao_charge_in_the_clean_stack": -0.96}], "distances_across_the_defect_angstrom": {"N231–N239": 3.54, "N231–N235": 3.55, "N239–N235": 3.63, "N259–N239": 3.73, "N259–N235": 3.73, "N259–N231": 3.75}, "new_bonds_angstrom": {"N259–Al307": 2.25}, "largest_move_of_a_host_atom_angstrom": {"within 5 Å": 0.59, "beyond": 0.09}, "localised_orbitals": [{"eV": 0.7, "spin": "both", "filling": 1.0, "share_on_the_near_atoms": 0.63, "largest_shares": {"N259": 0.2, "N239": 0.12, "N231": 0.11, "N235": 0.11}}, {"eV": 1.19, "spin": "both", "filling": 1.0, "share_on_the_near_atoms": 0.69, "largest_shares": {"N259": 0.3, "N239": 0.11, "N231": 0.1, "N235": 0.1}}, {"eV": 1.45, "spin": "both", "filling": 1.0, "share_on_the_near_atoms": 0.81, "largest_shares": {"N235": 0.35, "N239": 0.24, "N231": 0.11}}, {"eV": 1.55, "spin": "both", "filling": 1.0, "share_on_the_near_atoms": 0.8, "largest_shares": {"N231": 0.36, "N239": 0.21, "N235": 0.12}}], "included_correction_for_periodic_images_eV": 0.85, "near_atoms_angstrom": {"N231": [-1.75, -1.02, -0.69], "N235": [-0.03, 2.08, -0.6], "N239": [1.78, -1.07, -0.6], "N259": [-0.02, -0.01, 2.48], "Ga219": [-0.01, 1.82, -2.44], "Ga223": [1.57, -0.92, -2.43], "Al215": [-1.58, -0.91, -2.47], "Ga283": [0.0, 1.85, 2.5], "Ga287": [1.6, -0.93, 2.5], "Ga251": [-3.13, 0.0, 0.01], "Ga254": [-1.57, -2.72, 0.0], "Al279": [-1.59, -0.92, 2.55], "N195": [-0.03, -0.02, -3.16], "Ga252": [3.18, -0.01, -0.01], "Ga256": [1.58, 2.76, -0.01], "Al247": [-1.58, 2.77, 0.0], "Al246": [1.61, -2.76, 0.0], "Al307": [0.0, 0.0, 4.74]}}, "change of HSE06's formation energy in a cell of twice the area, eV": 0.08}], "agreement_of_the_functionals": {"formation_energies_of_one_sign": "8 of 8"}, "run_times": ["r²SCAN relaxation in our DFT code (320 atoms): 85 s on 16 vCPUs (AMD EPYC).", "search of the defect's forms with the learned potential PET-MAD, 2 runs (319 atoms): 354 to 452 s each on 16 vCPUs (AMD EPYC, Intel Xeon).", "r²SCAN single point with a search for lower states in our DFT code (320 atoms): 108 s on 32 vCPUs (AMD EPYC).", "r²SCAN rough single points on the proposed forms in our DFT code, 8 runs (319 atoms): 207 to 680 s each on 16 vCPUs (AMD EPYC, AMD EPYC 9755, Intel Xeon Platinum 8488C).", "r²SCAN relaxation in our DFT code, 46 runs (319 to 320 atoms): 11 to 51 s each on one H100.", "relaxations with a learned potential, and not DFT, 16 runs (319 atoms): 6 to 24 s each on one shared H100.", "r²SCAN single point with a search for lower states in our DFT code, 8 runs (319 atoms): 14 to 46 s each on one H100.", "HSE06 relaxation in our DFT code (320 atoms): 271 s on 32 vCPUs (AMD EPYC).", "HSE06 single point with a search for lower states in our DFT code (320 atoms): 49 s on one H200.", "HSE06 relaxation in our DFT code, 20 runs (319 to 639 atoms): 21 to 144 s each on one H100.", "HSE06 single point with a search for lower states in our DFT code, 20 runs (319 atoms): 50 to 336 s each on one H100.", "HISS single point with a search for lower states in our DFT code, 8 runs (319 atoms): 64 to 205 s each on one H100.", "HISS single point with a search for lower states in our DFT code (320 atoms): 75 s on one H200.", "TASK single point with a search for lower states in our DFT code, 8 runs (319 atoms): 15 to 47 s each on one H100.", "TASK single point with a search for lower states in our DFT code (320 atoms): 121 s on 32 vCPUs (AMD EPYC).", "HSE06 relaxation in our DFT code (640 atoms): 41 s on one H200."]}